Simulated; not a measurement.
{"film": "amorphous SiOₓ with x = 1.5", "guest": "Ga", "method": "Plane-wave PAW DFT in our DFT code, at Γ, in fixed periodic cells with one added atom of the guest. Many starts were proposed by a learned potential, and r²SCAN found every structure here, with a cutoff of 330 eV, coarse grids and a held total spin. Energies are single points at those structures, with a free spin and the program's search for lower electronic states, in r²SCAN, r²SCAN+rVV10 and PBEsol at 570 eV, and in HSE06 and DD-PBE0 at 510 eV. (The cutoffs are smooth, and the program's warnings quote their upper ends, 10% higher.) Another method may prefer another site, spin or path than r²SCAN's. DD-PBE0 is PBE0 with 1/ε∞ of exact exchange, here 0.39. A full shell with a wide gap was tested for a magnetic state only in r²SCAN. There is no spin–orbit coupling, and no thermal or zero-point term. A cell's highest filled and lowest empty Kohn–Sham levels are given where they lie at the guest, shifted for its images, which can put them outside the gap.", "cells": "The film is modelled by 5 periodic cells, with no surface, which were chosen from 12 for a low energy and a wide gap. Each was built from chosen groups, with no dangling bond, by Wooten, Winer and Weaire's bond switching on our own rough springs, at a chosen 2.2 g/cm³, so its chemistry is assumed, and a deposited film has more defects. The learned potential PET-MAD-S 1.6 then relaxed each, with or without a brief anneal, and kept whichever of 60 or more local disturbances lowered it, and r²SCAN+rVV10 relaxed it to zero stress. This record uses 2 of them.", "check_against_measurements": "We found no measured energy of solution or charge level to check these against. Ten ions' bonds in silica, two silicate glasses and As₂Se₃ were a mean of 3.7% from those in X-ray absorption, and mostly too long, which missed our mark of 3%. The measured ions have compensating charges nearby, which these lack, and six are in a glass of another composition.", "known_errors": "Cells scatter by a median 0.14 eV, and in 10 trials another seed's first search moved the stablest energy by a mean of 0.15 eV (each about 6% of a typical one), and at worst by 0.65 eV. In cells four times as large, 9 energies at charge +1 moved by a mean of 0.02 eV (about 1%), 16 at +2 by 0.10 eV (2%), and 10 at higher charges by 0.25 eV (5%), and at worst by 0.53 eV. About a tenth of charged sites have a potential that is centred away from the guest, and can be further off. VASP's r²SCAN, at the same structures, differed from 21 energies of solution by a mean of 0.04 eV (1.5%). A search twice as hard found a site over 0.1 eV lower for 16 of 81 charges, and ended that much higher for 3. Real films have rarer and deeper sites, and other defects, than a few small cells do, and their density may differ.", "film_alone": {"atoms_in_a_cell": {"Si": 44, "O": 66}, "density_g_per_cm3": 2.22, "r²SCAN_permittivity_at_Γ_as_a_median_of_three_cells": {"static": 4.45, "optical": 2.58}, "gap_at_Γ_eV": {"r²SCAN": 3.25, "r²SCAN+rVV10": 3.2, "PBEsol": 2.83, "HSE06": 4.02, "DD-PBE0": 5.84}}, "definitions": "An energy of solution is that of moving one atom from its own crystal (orthorhombic (α) Ga, relaxed in each semilocal method on a dense mesh), or from the vacuum, to the lowest site found in a cell. Any electrons go to or from the middle of that method's gap. A real contact sets another Fermi level, and each eV higher adds the charge × 1 eV, so a negative energy needn't mean that the metal dissolves. A charge is the whole cell's, and needn't be the guest's oxidation state. Its images are corrected by Kumagai and Oba's scheme. Charges from 0 to +3 were tried. A learned potential relaxed over 100 starts in a cell, in its voids and its bonds, and at each charge r²SCAN relaxed the lowest few and some others. In cell 1 r²SCAN also started from low sites found there for In. The guest replaces no atom, so a slow reaction with the film could end lower. A charge has values only if r²SCAN leaves no loose electron, hole or spin in the film in at least half of the cells, though the film's own bonds may take up or give a pair of electrons. A level under 0 or over the gap lies in a band. Two of the film's atoms count as bonded up to 0.33 Å over their covalent radii's sum, unless both are Si, Ge, B or P and they share two or more N, O or C neighbours. A bond is listed as broken or made only if their distance also changes by over 0.5 Å, and a metal's contacts with metals, Si or Ge aren't listed.", "stablest_charge_at_mid-gap": {"r²SCAN": "+1", "r²SCAN+rVV10": "+1", "PBEsol": "+1", "HSE06": "+1", "DD-PBE0": "+1"}, "its_mean_energy_of_solution_eV": {"from_its_crystal": {"r²SCAN": 1.74, "r²SCAN+rVV10": 1.63, "PBEsol": 1.68}, "from_the_free_atom": {"r²SCAN": -1.1, "r²SCAN+rVV10": -1.4, "PBEsol": -1.38, "HSE06": -0.98, "DD-PBE0": -1.01}}, "references'_moments_μB": {"the_free_atom": 1.0}, "mean_charge_levels_over_the_valence_edge_eV": {"r²SCAN": {"+3/+1": -0.82, "+1/0": 1.87}, "r²SCAN+rVV10": {"+3/+1": -0.82, "+1/0": 1.84}, "PBEsol": {"+3/+1": -0.95, "+1/0": 1.7}, "HSE06": {"+3/+1": -0.32, "+1/0": 2.53}, "DD-PBE0": {"+3/+1": 0.62, "+1/0": 3.54}}, "methods_agree_on": {"the_stablest_charge": true, "the_sign_from_its_crystal": true, "the_sign_from_the_free_atom": true}, "by_charge": {"0": {"mean_from_its_crystal_eV": {"r²SCAN": 1.98, "r²SCAN+rVV10": 1.86, "PBEsol": 1.97}, "mean_from_the_free_atom_eV": {"r²SCAN": -0.86, "r²SCAN+rVV10": -1.17, "PBEsol": -1.1, "HSE06": -0.46, "DD-PBE0": -0.39}, "r²SCAN_lowest_sites": {"cell 1": {"from_its_crystal_eV": 1.94, "film's_bonds_changed": {"broken": {"Si–Si": 1, "Si–O": 1}, "made": {"Si–O": 1}}, "neighbours_Å": "Si 2.62, Si 2.66", "cell's_moment_μB": 1.0, "guest's_Hirshfeld_moment_μB": 0.27, "highest_filled_level": {"over_the_film's_valence_edge_eV": 1.58, "share_on_the_guest": 0.26}, "lowest_empty_level": {"over_the_film's_valence_edge_eV": 2.55, "share_on_the_guest": 0.25}, "atoms_within_3.6_Å_of_the_guest_xyz": "O -1.43 2.17 0.19; Si 1.48 -0.79 -2.01; Si 2.16 1.42 -0.61; O 2.21 -1.92 -1.09; O -0.09 -2.94 1.12; O -0.12 2.04 2.50; Si -0.40 3.00 1.20; O 1.09 -1.39 2.79; O -3.22 -0.76 -0.92; Si -0.17 -2.38 2.64; Si 3.16 0.84 1.47"}, "cell 2": {"from_its_crystal_eV": 2.03, "film's_bonds_changed": "none", "neighbours_Å": "none (the nearest is O at 2.78)", "cell's_moment_μB": 1.0, "guest's_Hirshfeld_moment_μB": 0.43, "atoms_within_3.6_Å_of_the_guest_xyz": "O 0.79 2.58 0.65; O 2.39 -1.06 -0.94; O -2.29 -0.04 1.66; Si 2.03 -0.07 2.21; Si 2.72 -1.65 0.61; Si 2.17 2.11 1.44; Si -2.57 -1.68 1.51; O 1.56 2.44 -1.84; O 0.85 -0.45 3.32; Si 0.65 3.30 -0.81"}}}, "+1": {"mean_from_its_crystal_eV": {"r²SCAN": 1.74, "r²SCAN+rVV10": 1.63, "PBEsol": 1.68}, "mean_from_the_free_atom_eV": {"r²SCAN": -1.1, "r²SCAN+rVV10": -1.4, "PBEsol": -1.38, "HSE06": -0.98, "DD-PBE0": -1.01}, "r²SCAN_lowest_sites": {"cell 1": {"from_its_crystal_eV": 1.63, "charge_correction_in_that_eV": 0.36, "film's_bonds_changed": "none", "neighbours_Å": "O 2.48", "cell's_moment_μB": 0, "lowest_empty_level": {"over_the_film's_valence_edge_eV": 2.7, "share_on_the_guest": 0.49}, "atoms_within_3.6_Å_of_the_guest_xyz": "O 1.27 1.39 -1.61; O -1.12 -1.44 -1.86; O -0.68 2.59 -0.39; O 2.83 -0.54 -1.07; O -2.84 0.45 -1.40; Si 0.41 2.80 -1.62; O -0.20 -2.96 1.38; O 1.76 -2.75 -0.32; Si -2.75 -1.13 -1.69; Si 2.70 0.71 -2.08; O -1.52 -1.29 2.92; O 1.03 -1.35 3.10; Si 3.07 -1.80 -0.08"}, "cell 2": {"from_its_crystal_eV": 1.85, "charge_correction_in_that_eV": 0.35, "film's_bonds_changed": "none", "neighbours_Å": "O 2.31, O 2.37", "cell's_moment_μB": 0, "atoms_within_3.6_Å_of_the_guest_xyz": "O -0.84 1.93 0.96; O 1.34 1.94 -0.22; Si 0.43 2.97 0.71; O -1.68 1.18 -2.40; O 0.05 -1.68 2.79; O 1.51 0.46 2.99; Si -2.52 2.16 0.85; O -2.13 -2.02 -1.78; O -2.36 -0.80 2.39; O 0.67 0.58 -3.45"}}}, "+3": {"mean_from_its_crystal_eV": {"r²SCAN": 6.61, "r²SCAN+rVV10": 6.48, "PBEsol": 6.41}, "mean_from_the_free_atom_eV": {"r²SCAN": 3.78, "r²SCAN+rVV10": 3.44, "PBEsol": 3.34, "HSE06": 3.69, "DD-PBE0": 3.58}, "r²SCAN_lowest_sites": {"cell 1": {"from_its_crystal_eV": 6.67, "charge_correction_in_that_eV": 2.88, "film's_bonds_changed": {"broken": {"Si–Si": 2, "Si–O": 1}, "made": {"Si–Si": 1, "Si–O": 2}}, "neighbours_Å": "O 2.25", "cell's_moment_μB": 0, "atoms_within_3.6_Å_of_the_guest_xyz": "O 1.42 1.61 -0.68; O 0.10 -1.68 -2.14; O -1.06 -3.03 -0.26; O -3.11 -0.83 -0.23; O 0.15 1.70 -2.92; Si 1.61 1.91 -2.31; O 2.49 1.63 1.66; Si -1.25 -2.61 -1.85; Si 2.21 2.60 0.41"}, "cell 2": {"from_its_crystal_eV": 6.56, "charge_correction_in_that_eV": 2.44, "film's_bonds_changed": {"broken": {"Si–Si": 1}, "made": {"Si–O": 1}}, "neighbours_Å": "O 2.30", "cell's_moment_μB": 0, "atoms_within_3.6_Å_of_the_guest_xyz": "O 1.07 -1.95 0.60; O -0.33 -2.08 -1.51; Si 0.52 -3.07 -0.51; O -0.36 2.88 -1.26; O 2.09 2.43 -0.41; O -3.16 0.84 0.55; O 0.26 -0.39 -3.33; O -2.94 0.33 -1.99"}}}}, "charges_with_no_value": {"+2": "In r²SCAN a hole lies in the film, or in a new bond between its anions, in most or all of the cells."}, "doubts": ["Some of these results are doubtful; see the notes after them."], "notes_on_the_results": {"doubts": ["At charge 0 in cell 1, the film ends 0.27 eV lower in r²SCAN once the guest is taken out again, and that gain isn't counted.", "At charge +3 in cell 2, in r²SCAN+rVV10 and PBEsol, a hole lies in the film, or in a new bond between its anions."]}, "run_times": ["the guest's starting places, by geometry alone, 2 runs: 10 to 12 s each on 4 vCPUs (AMD EPYC).", "relaxations with a learned potential, and not DFT, 16 runs (111 atoms): 3 to 20 s each on one shared H100.", "relaxations at each charge, in r²SCAN at the searches' cutoff, in our DFT code, 2 runs (111 atoms): 1,071 to 2,080 s each on 8 vCPUs (AMD EPYC).", "relaxations at each charge, in r²SCAN at the searches' cutoff, in our DFT code, 4 runs (111 atoms): 77 to 366 s each on 4 vCPUs (AMD EPYC, AMD EPYC 9755, AMD EPYC 9845).", "relaxations of the film with the guest taken out, in r²SCAN at the searches' cutoff, in our DFT code, 3 runs (110 atoms): 241 to 451 s each on 4 vCPUs (AMD EPYC, AMD EPYC 9755).", "single points in r²SCAN, with the search for lower states, in our DFT code, 2 runs (110 atoms): 92 to 241 s each on 8 vCPUs (AMD EPYC 9755).", "single points in r²SCAN, then r²SCAN+rVV10, then PBEsol, with the search for lower states, in our DFT code, 8 runs (110 to 111 atoms): 56 to 217 s each on 8 vCPUs (AMD EPYC, AMD EPYC 9755, Intel Xeon).", "single points in HSE06, then DD-PBE0, with the search for lower states, in our DFT code, 2 runs (110 atoms): 13 to 14 s each on one H200.", "single points in HSE06, then DD-PBE0, with the search for lower states, in our DFT code, 6 runs (111 atoms): 16 to 34 s each on one H100.", "the free atom in r²SCAN, in our DFT code (1 atoms): 166 s on 8 vCPUs (AMD EPYC).", "the free atom in r²SCAN+rVV10, in our DFT code (1 atoms): 173 s on 8 vCPUs (AMD EPYC).", "the free atom in PBEsol, in our DFT code (1 atoms): 154 s on 8 vCPUs (AMD EPYC).", "the free atom in HSE06, in our DFT code (1 atoms): 164 s on 8 vCPUs (AMD EPYC).", "the free atom in DD-PBE0, in our DFT code (1 atoms): 528 s on 8 vCPUs (Intel Xeon).", "the guest's own crystal, relaxed in r²SCAN, in our DFT code (4 atoms): 36 s on 8 vCPUs (AMD EPYC).", "the guest's own crystal, relaxed in r²SCAN+rVV10, in our DFT code (4 atoms): 31 s on 8 vCPUs (AMD EPYC).", "the guest's own crystal, relaxed in PBEsol, in our DFT code (4 atoms): 22 s on 8 vCPUs (AMD EPYC)."]}